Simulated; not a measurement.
{"formula": "W2MoTe2Se2S2", "space_group": "P3m1", "property": "spin–orbit splittings at the band edges", "method": {"name": "r²SCAN with spin–orbit coupling", "program": "dft", "known_error": "In our tests on 11 semiconductors with no atom heavier than tellurium, r²SCAN's split-off energies were typically 5% under the measured ones (in Carrier and Wei, arXiv:cond-mat/0403409), while its gaps are usually too narrow, and its spin splittings have had only one test against measurement (Sakano et al., arXiv:1205.3005)."}, "notes": ["The bands, and so the gap, were made self-consistent with spin–orbit coupling, with no atom moved."], "caution": "The crystal's structure or ground state is in some doubt; see the notes after the results.", "values": {"r²SCAN_gap_without_the_coupling_eV": 0.05, "r²SCAN_gap_with_the_coupling_eV": 0.0}, "structure": {"cell": {"a": 3.325, "c": 20.586}, "sites": [["W", "1a", 0, 0, 0], ["W", "1b", "1/3", "2/3", 0.326], ["Mo", "1a", 0, 0, 0.6335], ["Te", "1b", "1/3", "2/3", 0.0918], ["Te", "1b", "1/3", "2/3", 0.9083], ["Se", "1b", "1/3", "2/3", 0.5533], ["Se", "1b", "1/3", "2/3", 0.7136], ["S", "1a", 0, 0, 0.2524], ["S", "1a", 0, 0, 0.3995]], "relaxed_in": "r²SCAN+rVV10", "starting_structure": "a calculated one from the Alexandria database"}, "ground_state": {"method": "r²SCAN+rVV10", "program": "dft", "energy_above_hull_meV_per_atom": 98, "magnetic_order": "none"}, "notes_on_the_results": {"notes": ["With the coupling any gap is under 0.05 eV in this functional, so there are no band edges to tell of.", "The remaining notes are on the crystal's structure and ground state.", "Another structure of this formula, one from the Materials Project in space group P3m1 too but with its atoms arranged differently, lies 10 meV per atom below the crystal.", "In r²SCAN+rVV10, a gap as narrow as this crystal's is often half the real one, or less.", "Spin–orbit coupling takes the ground state's density of states at the Fermi level from 0.00 to 0.04 per eV per atom."]}, "run_times": {"this_property": ["r²SCAN single point, 2 runs (9 atoms): 17 s (242 k-points) and 20 s (98 k-points) on 4 vCPUs (Intel Xeon).", "r²SCAN single point with band energies, 2 runs (9 atoms, 144 k-points): 34 s (bands at 51 k-points) and 58 s (bands at 106 k-points) on 4 vCPUs (Intel Xeon).", "r²SCAN+SOC single point with band energies (9 atoms, 144 k-points, with a search for the band edges over many further k-points): 52 s on 16 vCPUs (Intel Xeon).", "Together these used 22 vCPU-minutes."]}}